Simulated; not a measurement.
{"material": "amorphous Hf₀.₈Al₀.₂O₁.₃₈N₀.₃₅ on 4H-SiC", "family": "amorphous insulators on GaN and silicon carbide", "design": {"channel": "4H-SiC", "host": "Hf", "guest": "Al", "share": 0.2, "nitrogen": 0.2}, "what": "one cell of amorphous Hf₀.₈Al₀.₂O₁.₃₈N₀.₃₅", "formula": "Al8Hf32N14O55", "method": "Quenched from the melt with the learned potential PET-MAD, which also gave the vibrations, and relaxed with its cell in r²SCAN (our DFT code). The gap with vibrations is from one snapshot, so its difference from the gap at rest is noisy. A gap is at Γ. It passes over one filled level for every 20 anions, and up to as many empty ones that are spread over fewer than ten atoms. The optical permittivity is from r²SCAN in VASP.", "check_against_measurements": {"summary": "Barriers for holes were compared with 18 photoemission values from three groups, mostly of simple oxides on GaN. A change of insulator within one group's values was 0.63 eV off, against 1.03 eV for predicting no change, but among the metal oxides alone it was hardly better than predicting no change. Barriers for electrons failed the same check (1.6 eV off, no better than no change), and oxynitrides, the interface's own dipole and the other properties are unchecked.", "properties": {"barrier for holes": {"bar": "missed, with an error in a change of 0.63 eV, where 0.5 was allowed and predicting no change gives 1.03", "least_change_taken_as_resolved": "0.65 eV"}}, "failed": {"barrier for electrons": "an error in a change of 1.63 eV, against a bar of 0.50 and 1.60 for predicting no change"}}, "known_limit": "Against 12 measured cases on GaN and SiC, ten of this method's conduction edges were within about 0.8 eV, as often high as low. MgO's was about 3 eV too low, and that of an oxide of Al and Ti 1.5 eV too high. So a change in the barrier for electrons between insulators was no better than predicting none.", "caveats": ["By our own rule, a cell is partly crystallised if its cations' strongest Bragg peak is over half a perfect crystal's. Glassy ones have 0.15 to 0.4 of it, and some lie between.", "The hybrid's gaps of these glasses can miss those of real films by about 2 eV either way. Silica's is 9.9 eV against a measured 8.9 (Afanas'ev and Stesmans, 2000), and MgO's barriers on GaN are 2.3 eV for holes and 0.1 for electrons, against a measured 1.2 and 2.8 (Supardan and colleagues, 2019)."], "quench_ps": 13.8, "partly_crystallised": false, "density_g_cm3": 8.293, "optical_permittivity_zz": 4.37, "gap_ev": {"r2scan": 3.747, "hse06": 4.615, "dielectric_dependent_pbe0": 5.19, "dielectric_dependent_pbe0_with_vibrations": 4.905}, "cations": {"Al": {"anions_around": 4.375, "median_bond_angstrom": 1.828}, "Hf": {"anions_around": 6.188, "median_bond_angstrom": 2.122}}, "largest_force_left_ev_angstrom": 0.044, "structure_from_learned_potential": {"lattice_angstrom": [[11.202, 0.0, 0.0], [0.0, 11.202, 0.0], [0.0, 0.0, 11.202]], "sites_fractional": [["O", 0.5835, 0.3771, 0.0112], ["O", 0.8419, 0.7162, 0.4329], ["O", 0.4048, 0.5622, 0.9923], ["O", 0.0001, 0.1221, 0.3786], ["N", 0.057, 0.8749, 0.3858], ["O", 0.3168, 0.8778, 0.7282], ["Hf", 0.5106, 0.658, 0.3685], ["Hf", 0.0266, 0.72, 0.5007], ["Hf", 0.7193, 0.3738, 0.8805], ["O", 0.9611, 0.3181, 0.2294], ["Hf", 0.5345, 0.4128, 0.6482], ["O", 0.0178, 0.0413, 0.6253], ["N", 0.0725, 0.6208, 0.3467], ["Hf", 0.9908, 0.6027, 0.8537], ["Hf", 0.2462, 0.5904, 0.2452], ["O", 0.8355, 0.5081, 0.8114], ["Hf", 0.8465, 0.4988, 0.6075], ["Hf", 0.1984, 0.2596, 0.8756], ["N", 0.8829, 0.7437, 0.8796], ["O", 0.1605, 0.4254, 0.9379], ["Al", 0.0327, 0.762, 0.2517], ["Hf", 0.372, 0.1905, 0.4888], ["Hf", 0.1992, 0.0302, 0.6809], ["O", 0.4505, 0.8957, 0.0725], ["N", 0.5104, 0.1806, 0.1431], ["N", 0.4924, 0.0634, 0.8594], ["Hf", 0.6975, 0.3998, 0.3968], ["O", 0.5758, 0.2783, 0.7788], ["O", 0.5423, 0.2291, 0.5582], ["N", 0.5497, 0.8093, 0.8707], ["Al", 0.2077, 0.7623, 0.725], ["O", 0.4049, 0.4579, 0.2153], ["O", 0.951, 0.3488, 0.6315], ["O", 0.6946, 0.2233, 0.3454], ["Hf", 0.9283, 0.9883, 0.4725], ["O", 0.6547, 0.6317, 0.9946], ["Al", 0.88, 0.8418, 0.024], ["N", 0.8272, 0.045, 0.7949], ["O", 0.0909, 0.0814, 0.1806], ["Al", 0.9611, 0.1611, 0.2325], ["N", 0.0448, 0.2108, 0.9752], ["O", 0.1408, 0.4027, 0.4835], ["O", 0.3705, 0.3667, 0.545], ["Hf", 0.687, 0.2531, 0.1485], ["Hf", 0.1274, 0.0298, 0.0108], ["Hf", 0.5441, 0.5298, 0.1088], ["Al", 0.3052, 0.8293, 0.1427], ["O", 0.6082, 0.5038, 0.7921], ["O", 0.626, 0.9134, 0.217], ["O", 0.3979, 0.5513, 0.6913], ["Hf", 0.9227, 0.8909, 0.7709], ["N", 0.8613, 0.4652, 0.4248], ["Hf", 0.307, 0.5146, 0.8576], ["Hf", 0.6918, 0.6708, 0.8165], ["O", 0.61, 0.0339, 0.6493], ["O", 0.8264, 0.3454, 0.0348], ["O", 0.8325, 0.129, 0.1485], ["O", 0.5603, 0.5076, 0.4542], ["O", 0.4895, 0.0719, 0.4003], ["O", 0.2342, 0.0594, 0.5028], ["O", 0.7026, 0.3867, 0.5905], ["O", 0.3661, 0.3381, 0.8511], ["Hf", 0.6025, 0.8003, 0.0608], ["Al", 0.1039, 0.3509, 0.6271], ["O", 0.1262, 0.2159, 0.7052], ["O", 0.186, 0.452, 0.7075], ["O", 0.732, 0.9049, 0.992], ["O", 0.681, 0.1802, 0.9686], ["O", 0.1686, 0.7405, 0.1698], ["Hf", 0.1734, 0.0217, 0.3364], ["O", 0.9051, 0.8424, 0.5908], ["Al", 0.7466, 0.7692, 0.5597], ["Hf", 0.8662, 0.1364, 0.9606], ["O", 0.3321, 0.6006, 0.4054], ["O", 0.8188, 0.1369, 0.5438], ["Hf", 0.4793, 0.0197, 0.2244], ["O", 0.9819, 0.6134, 0.6493], ["O", 0.3006, 0.2205, 0.0326], ["O", 0.6135, 0.77, 0.459], ["O", 0.1942, 0.6942, 0.5835], ["Hf", 0.6553, 0.0964, 0.4786], ["O", 0.7247, 0.6316, 0.6351], ["N", 0.8886, 0.7951, 0.1797], ["Hf", 0.7467, 0.7941, 0.2983], ["N", 0.3098, 0.9522, 0.2501], ["Hf", 0.3962, 0.9119, 0.889], ["O", 0.7601, 0.9532, 0.4157], ["O", 0.3596, 0.1346, 0.6626], ["O", 0.9794, 0.5481, 0.0172], ["O", 0.2248, 0.072, 0.8579], ["O", 0.6578, 0.4189, 0.2213], ["Hf", 0.2777, 0.5247, 0.561], ["Hf", 0.6562, 0.966, 0.8194], ["Hf", 0.017, 0.3835, 0.0618], ["Hf", 0.4852, 0.2219, 0.9597], ["O", 0.2459, 0.8885, 0.0016], ["Al", 0.5118, 0.1454, 0.7072], ["N", 0.6222, 0.6705, 0.2246], ["O", 0.7275, 0.8335, 0.7154], ["O", 0.8502, 0.2676, 0.8243], ["O", 0.3903, 0.7021, 0.2053], ["O", 0.0989, 0.873, 0.7349], ["Hf", 0.3062, 0.3119, 0.1893], ["Hf", 0.911, 0.1768, 0.685], ["O", 0.1804, 0.6558, 0.8373], ["N", 0.1616, 0.4271, 0.1967], ["Hf", 0.0258, 0.4418, 0.3506], ["N", 0.9727, 0.9638, 0.9633], ["O", 0.2806, 0.2076, 0.3289]]}, "structure_after_r2scan": {"lattice_angstrom": [[11.122, 0.092, 0.036], [0.092, 11.18, -0.072], [0.036, -0.072, 11.279]], "sites_fractional": [["O", 0.5816, 0.3782, 0.0139], ["O", 0.8401, 0.7183, 0.4336], ["O", 0.3977, 0.5508, 0.9884], ["O", 0.0001, 0.1209, 0.378], ["N", 0.0581, 0.8735, 0.3874], ["O", 0.3188, 0.8731, 0.7267], ["Hf", 0.5121, 0.6678, 0.3735], ["Hf", 0.0261, 0.7172, 0.5005], ["Hf", 0.7168, 0.3774, 0.8838], ["O", 0.9614, 0.3163, 0.2297], ["Hf", 0.5353, 0.4102, 0.6503], ["O", 0.0218, 0.043, 0.623], ["N", 0.074, 0.6193, 0.3452], ["Hf", 0.9933, 0.5946, 0.8592], ["Hf", 0.25, 0.5869, 0.2379], ["O", 0.8357, 0.5074, 0.8137], ["Hf", 0.8465, 0.4989, 0.6096], ["Hf", 0.1958, 0.255, 0.8751], ["N", 0.8858, 0.7401, 0.8837], ["O", 0.1454, 0.4256, 0.9219], ["Al", 0.035, 0.7613, 0.2533], ["Hf", 0.3725, 0.1875, 0.4893], ["Hf", 0.2018, 0.0266, 0.6779], ["O", 0.4502, 0.9062, 0.071], ["N", 0.5015, 0.1901, 0.1484], ["N", 0.49, 0.0654, 0.8587], ["Hf", 0.7002, 0.4086, 0.3937], ["O", 0.5769, 0.2781, 0.7814], ["O", 0.5411, 0.2277, 0.5651], ["N", 0.5494, 0.8113, 0.8727], ["Al", 0.2079, 0.7597, 0.7227], ["O", 0.4044, 0.4544, 0.2152], ["O", 0.9515, 0.3497, 0.6371], ["O", 0.6921, 0.2303, 0.3479], ["Hf", 0.9296, 0.9896, 0.4746], ["O", 0.648, 0.632, 0.9962], ["Al", 0.8814, 0.8389, 0.026], ["N", 0.8313, 0.0449, 0.7967], ["O", 0.0925, 0.0759, 0.1807], ["Al", 0.9615, 0.1591, 0.2332], ["N", 0.044, 0.2078, 0.9767], ["O", 0.1414, 0.3995, 0.4813], ["O", 0.3752, 0.367, 0.5365], ["Hf", 0.6842, 0.2556, 0.1518], ["Hf", 0.1259, 0.0258, 0.0106], ["Hf", 0.538, 0.5355, 0.1114], ["Al", 0.3071, 0.8265, 0.139], ["O", 0.6085, 0.5041, 0.7912], ["O", 0.6253, 0.9188, 0.2167], ["O", 0.3973, 0.5489, 0.6877], ["Hf", 0.9223, 0.8855, 0.7737], ["N", 0.8659, 0.4682, 0.4283], ["Hf", 0.3033, 0.5115, 0.851], ["Hf", 0.6923, 0.6718, 0.8198], ["O", 0.6151, 0.0345, 0.652], ["O", 0.8248, 0.3414, 0.0364], ["O", 0.8316, 0.1297, 0.151], ["O", 0.5628, 0.518, 0.4511], ["O", 0.4932, 0.0726, 0.4011], ["O", 0.2362, 0.0565, 0.5015], ["O", 0.7006, 0.3896, 0.5839], ["O", 0.3618, 0.3341, 0.8466], ["Hf", 0.6006, 0.8039, 0.0637], ["Al", 0.1051, 0.3521, 0.6256], ["O", 0.1281, 0.2178, 0.7048], ["O", 0.1872, 0.4573, 0.698], ["O", 0.7321, 0.9031, 0.9934], ["O", 0.6769, 0.1747, 0.9745], ["O", 0.1711, 0.7406, 0.1707], ["Hf", 0.1744, 0.0181, 0.3375], ["O", 0.9017, 0.8459, 0.5904], ["Al", 0.7462, 0.7701, 0.5638], ["Hf", 0.8638, 0.1366, 0.9631], ["O", 0.3332, 0.6063, 0.3982], ["O", 0.82, 0.1413, 0.5482], ["Hf", 0.4764, 0.0233, 0.2258], ["O", 0.9797, 0.6155, 0.649], ["O", 0.2997, 0.2203, 0.0294], ["O", 0.6127, 0.7785, 0.4662], ["O", 0.1949, 0.693, 0.581], ["Hf", 0.6582, 0.1013, 0.4812], ["O", 0.7229, 0.6334, 0.6379], ["N", 0.8903, 0.7966, 0.1817], ["Hf", 0.7496, 0.7988, 0.3001], ["N", 0.3138, 0.9433, 0.2546], ["Hf", 0.394, 0.914, 0.8875], ["O", 0.7618, 0.9605, 0.4126], ["O", 0.3598, 0.1319, 0.6618], ["O", 0.9731, 0.5475, 0.0229], ["O", 0.2222, 0.0665, 0.856], ["O", 0.6587, 0.4247, 0.2199], ["Hf", 0.2803, 0.5237, 0.5532], ["Hf", 0.6578, 0.9702, 0.823], ["Hf", 0.0145, 0.382, 0.0631], ["Hf", 0.484, 0.2239, 0.9599], ["O", 0.2456, 0.8829, 0.0005], ["Al", 0.5113, 0.1449, 0.7087], ["N", 0.6234, 0.6766, 0.2301], ["O", 0.7315, 0.833, 0.723], ["O", 0.8441, 0.2669, 0.8259], ["O", 0.3971, 0.6936, 0.182], ["O", 0.0983, 0.8716, 0.7296], ["Hf", 0.3134, 0.3046, 0.1894], ["Hf", 0.914, 0.1776, 0.688], ["O", 0.1797, 0.6565, 0.8353], ["N", 0.1637, 0.4241, 0.192], ["Hf", 0.029, 0.4406, 0.3486], ["N", 0.9717, 0.9614, 0.965], ["O", 0.2836, 0.2017, 0.3275]]}, "run_times": ["r²SCAN and HSE06 on the channel's crystal in our DFT code (8 atoms): 8 s on 16 vCPUs (Intel Xeon).", "melt, quench and vibrations of the glass with PET-MAD, 6 runs (109 atoms): 2,021 to 3,197 s each on 4 vCPUs (AMD EPYC).", "r²SCAN relaxation of the glass in our DFT code, 6 runs (109 atoms): 165 to 440 s each on 16 vCPUs (AMD EPYC).", "levels of the glass in our DFT code, once with HSE06 and twice with dielectric-dependent PBE0, 6 runs (109 atoms): 573 to 859 s each on 16 vCPUs (AMD EPYC, Intel Xeon).", "melt and quench of the insulator on the channel with PET-MAD, 10 runs (277 atoms): 1,428 to 2,569 s each on 16 vCPUs (AMD EPYC).", "r²SCAN relaxation of the stack in our DFT code, 10 runs (373 atoms): 226 to 657 s each on 16 vCPUs (AMD EPYC, Intel Xeon)."]}